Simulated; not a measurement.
{"title": "Diffusion of Be through ordered TiAlN₂, by N vacancies", "series": ["Be in conducting nitrides, on a non-metal's site", "Guests in ordered TiAlN₂, on the N site"], "method": "Plane-wave PAW DFT in our DFT code, in a neutral periodic cell of the ideal crystal, of fixed size, at 0 K, with no zero-point energy or spin–orbit coupling. The learned potential PET-OMat-S 1.0 proposed starting structures, and gives none of the values. r²SCAN relaxed them with quicker settings: a 2×2×2 k-mesh, a smearing of 0.2 eV, coarser grids, larger cores for a host's late metals, and plane waves that fade out around 390 eV. r²SCAN's energies are single points at those structures, on a 6×6×6 mesh (interpolated from a coarser one) with that cutoff at 510 eV and a search for lower electronic and magnetic states, and are extrapolated from a smearing of 0.1 eV to none. PBEsol, RPBE and optB86b-vdW gave single points on the coarse mesh, with spin only where r²SCAN has moments and with those structures stretched to each one's own lattice, and take r²SCAN's correction for the mesh.", "search": "The potential found 20 forms and tried 82 paths between them. r²SCAN then made 15 relaxations, screened the saddles that could matter by single points, and made 6 climbing-image elastic bands, from bent starts. No saddle's vibrations were calculated. The search allows one vacancy, within 5.1 Å of the guest, and at most one host atom on a wrong site, so it leaves out clusters of vacancies. This is diffusion through the perfect lattice, while in a real film grain boundaries are often much faster.", "definitions": "The migration barrier is the highest saddle of the lowest path found on which the guest can travel without end, over the defect's lowest form. The pair has to travel as a whole, so the vacancy must also get round the guest, or leave it and come back. A binding energy is positive where the two attract. The activation energies are the highest saddle over the lone guest on its site, with and without the cost of making the vacancy, and hold at low temperature while few guests are paired. But where a vacancy costs less than the binding energy, most guests on these sites are paired in equilibrium, so the one with equilibrium vacancies counts from the pair, and equals the migration barrier. Clusters aren't allowed for. A guest that prefers another sort of site has to pay that difference too. A removed host atom joins its own pure element (hexagonal close-packed Ti; face-centred cubic Al; N₂ gas), so energies for different sites aren't for one equilibrium. A relaxation volume is by how much the defect would swell the crystal at a fixed shape (which the bulk modulus also assumes), and directions are on the conventional cell's three axes.", "known_errors": "Against measurements, the main method's activation energies with equilibrium vacancies, taken at a pure element's chemical potential or midway between the two and not at these records' narrower limits, were 51% off on average (2.25 eV, and at worst 101% too high, for Mo in MoSi₂) for 10 cases in TiC, ZrC, NbC, NiAl, MoSi₂, TiSi₂, CoSi₂ and TiN, and 9 were too high. That misses our mark for the values. The other functionals erred alike. The cell's size and the search's limits explain a part. The rest, which wasn't tested, is probably that real samples are off stoichiometry, and diffuse by clusters of defects or along boundaries. So diffusion in a real film may be many decades faster. The barrier wasn't checked apart from the other terms. In tests, a final mesh 1.6 times as dense moved 9 barriers by 0.01 eV on average (0.4% of their size, and 0.03 eV at most), and 21 vacancies' formation energies by 0.03 eV on average (1.4% of their size, and 0.13 eV at most). Cells of twice the size moved 14 barriers by 0.09 eV on average (3.0% of their size, and 0.39 eV at most), and 12 vacancies' formation energies by 0.07 eV on average (2.3% of their size, and 0.29 eV at most). VASP in our DFT code's place moved 7 barriers by 0.01 eV on average (0.3% of their size, and 0.02 eV at most), and 4 vacancies' formation energies by 0.01 eV on average (0.3% of their size, and 0.02 eV at most). The search can miss a lower path or form. Of 53 routes that a test searched again, twice as hard and with other potentials, 4 ended with a saddle or a resting form over 0.1 eV lower, and 2 with one that much higher, by up to 23% of the barrier. Binding energies are less sure in proportion. The denser mesh moved 7 of them by 0.03 eV on average (9% of their size, and 0.06 eV at most), and the larger cells moved 10 by 0.04 eV (10%, and 0.14 eV at most).", "host": {"name": "ordered TiAlN₂", "structure": "rock salt with its two metals in the γ-LiFeO₂ order, as a model of the random alloy", "space_group": "I4_1/amd (141)", "r²SCAN lattice constants, Å": [4.155, 4.155, 8.316], "r²SCAN bulk modulus, GPa": 278, "supercell": "128 sites, at least 11.75 Å from their images", "formation energy, eV per atom": {"r²SCAN": -1.56, "PBEsol": -1.51, "RPBE": -1.14, "optB86b-vdW": -1.54}, "r²SCAN mean Bader charges, e": {"Ti": 1.85, "Al": 2.54, "N": -2.19}}, "values": {"migration barrier, eV": {"r²SCAN": 2.4, "PBEsol": 2.1, "RPBE": 1.96, "optB86b-vdW": 2.16}, "vacancy's formation energy, eV": {"against pure N": {"r²SCAN": 4.14, "PBEsol": 3.79, "RPBE": 3.1, "optB86b-vdW": 3.96}}, "activation energy with equilibrium vacancies, eV": {"against pure N": {"r²SCAN": 5.94, "PBEsol": 5.4, "RPBE": 4.56, "optB86b-vdW": 5.6}}, "binding energy of the lowest pair, eV": {"r²SCAN": 0.6, "PBEsol": 0.49, "RPBE": 0.5, "optB86b-vdW": 0.52}, "activation energy at a fixed concentration of vacancies, eV": {"r²SCAN": 1.79, "PBEsol": 1.61, "RPBE": 1.46, "optB86b-vdW": 1.64}, "r²SCAN binding energy of a pair 5.09 Å apart, partly with the quicker settings, eV": 0.01, "the path's highest hop that moves the guest": {"in which": "the guest moves 2.69 Å", "its top over the lowest pair, eV": {"r²SCAN": 1.34, "PBEsol": 1.38, "RPBE": 1.23, "optB86b-vdW": 1.3}}, "directions": "That barrier is for travel along [0 1 0] or any equivalent. A vacancy that goes further than 5.1 Å from the guest wasn't tried, and might open more directions at that barrier.", "migration barrier in all three dimensions (an upper bound), eV": {"r²SCAN": 2.46, "PBEsol": 2.13, "RPBE": 2.05, "optB86b-vdW": 2.17}, "agreement": "r²SCAN, PBEsol, RPBE and optB86b-vdW put the migration barrier from 1.96 to 2.40 eV, a spread of 18% of r²SCAN's value."}, "rates": {"about": "Each is log₁₀ of a rate in s⁻¹, as ν exp(−E/kT) with that functional's energy. ν is 9.5 THz, the frequency in a sine-shaped well of the limiting hop's r²SCAN height, length and mass. That leaves out the entropy and the number of equivalent hops, which can add two or more decades, and an error of 0.1 eV is 0.75 decades at 400 °C.", "one pair's passages over the highest saddle": {"100 °C": {"r²SCAN": -19.4, "PBEsol": -15.4, "RPBE": -13.5, "optB86b-vdW": -16.2}, "400 °C": {"r²SCAN": -5.0, "PBEsol": -2.8, "RPBE": -1.7, "optB86b-vdW": -3.2}, "800 °C": {"r²SCAN": 1.7, "PBEsol": 3.1, "RPBE": 3.8, "optB86b-vdW": 2.8}}}, "the lowest form, in r²SCAN": {"form": "The guest is on a site of N, 0.11 Å from its centre. Empty site: N (2.7 Å from the guest).", "guest's nearest atoms' distances, Å": {"Al": [2.11, 2.13, 2.21], "Ti": [2.11, 2.11, 2.12]}, "guest's Bader charge, e": -1.77, "guest's Bader volume, Å³": 13.8, "guest's moment, μB": 0.0, "relaxation volume, Å³": 6.5, "atoms around the guest (x y z from it, Å)": "Al 0.00 2.10 -0.18; Ti -2.11 -0.11 -0.01; Ti 2.11 -0.11 -0.01; Ti 0.00 -0.10 -2.12; Al 0.00 -0.22 2.12; Al 0.00 -2.21 -0.06; N 0.00 2.02 -2.13; N 2.14 2.02 -0.18; N -2.14 2.02 -0.18; N 0.00 -2.25 1.97; N 2.13 -0.13 2.14; N -2.13 -0.13 2.14; N 0.00 -2.20 -2.08; N 2.12 -2.20 -0.15; N -2.12 -2.20 -0.15; N 2.09 -0.10 -2.24; N -2.10 -0.10 -2.24; Ti 2.03 1.94 1.96; Ti -2.03 1.94 1.96"}, "the highest saddle, in r²SCAN": {"on a hop in which": "an atom of N moves 3.06 Å", "that atom's nearest atoms' distances, Å": {"Be": [1.53], "Al": [1.78], "Ti": [1.95]}, "guest's nearest atoms' distances, Å": {"N": [1.53]}, "guest's Bader charge, e": -0.55, "guest's Bader volume, Å³": 9.3, "guest's moment, μB": 0.0, "relaxation volume, Å³": 11.6, "atoms around the guest (x y z from it, Å)": "N 0.88 0.49 1.15; Al -0.01 2.14 -0.28; Ti 2.16 -0.03 -0.29; Al -0.38 -0.27 2.15; Ti -0.05 -0.06 -2.20; Ti -2.20 -0.05 -0.19; Al -0.11 -2.20 -0.22; N -0.08 -2.17 1.83; N 2.06 -2.12 -0.28; N 2.11 2.11 -0.34; N -2.17 2.06 -0.26; N -2.23 -0.05 2.04; N -0.05 2.08 -2.22; N -0.06 -2.16 -2.20; N -2.20 -2.15 -0.27; N 2.04 -0.04 -2.38; N -2.12 -0.05 -2.33; Ti 1.99 1.90 1.89; Ti 2.01 -2.03 1.89"}, "path": {"about": "Energies here are r²SCAN's with the quicker settings, over form A, which is the lowest with the final ones. These hops can be repeated without end, and each round advances the guest by 2.08 Å along [0 1 0] on average.", "forms": {"A": {"energy, eV": 0.0, "form": "The guest is on a site of N, 0.11 Å from its centre. Empty site: N (2.7 Å from the guest)."}, "B": {"energy, eV": 0.26, "form": "The guest is on a site of N, 0.07 Å from its centre. Empty site: N (2.9 Å from the guest)."}}, "hops": [{"from": "A", "to": "B", "in which": "an atom of N moves 3.06 Å", "top, eV": 2.44}, {"from": "B", "to": "A", "in which": "an atom of N moves 3.06 Å", "top, eV": 2.44}, {"from": "A", "to": "A", "in which": "the guest moves 2.69 Å", "top, eV": 1.33}]}, "run_times": ["r²SCAN relaxation of the perfect supercell, in our DFT code (128 atoms): 61 s on 16 vCPUs (AMD EPYC).", "r²SCAN single points at the full cutoff, on the fine mesh with a search for lower electronic states, and on the coarse mesh, in our DFT code, 2 runs (127 to 128 atoms): 960 to 1,826 s each on 16 vCPUs (AMD EPYC).", "single points in PBEsol, RPBE, optB86b-vdW, in our DFT code, 2 runs (127 to 128 atoms): 66 to 77 s each on 8 vCPUs (AMD EPYC).", "relaxations of a reference crystal or molecule in each functional, in our DFT code, 10 runs (1 to 8 atoms): 6 to 107 s each on 8 vCPUs (AMD EPYC, Intel Xeon).", "a search for forms and paths with the learned potential PET-OMat-S 1.0, which only proposes structures (127 atoms): 541 s on 8 vCPUs (Intel Xeon).", "a stretch of the search for the lowest path, which is many r²SCAN relaxations and elastic bands, in our DFT code (127 atoms): 203 s on one H100.", "r²SCAN single points at the full cutoff, on the fine mesh with a search for lower electronic states, and on the coarse mesh, in our DFT code, 6 runs (127 to 128 atoms): 38 to 94 s each on one H100.", "single points in PBEsol, RPBE, optB86b-vdW, in our DFT code, 2 runs (127 to 128 atoms): 16 to 60 s each on one H100.", "a search for single sites' forms with the learned potential PET-OMat-S 1.0, which only proposes structures, 2 runs (127 to 128 atoms): 74 to 343 s each on 4 vCPUs (AMD EPYC, Intel Xeon).", "r²SCAN relaxations of one site, in our DFT code, 2 runs (127 to 128 atoms): 58 to 102 s each on 8 vCPUs (AMD EPYC, AMD EPYC 9755)."]}